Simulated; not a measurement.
{"formula": "BaPaBeAs3", "space_group": "P2_1/m", "property": "orbital make-up of the electronic states", "method": {"name": "r²SCAN+rVV10, with Löwdin's projections of the states", "program": "our DFT code", "known_error": "In our tests on 61 crystals, our DFT code and VASP agreed within 0.05 eV on a centre and 1 point on a share nine times in ten, but another choice of orbitals often changes a share by 10 to 60% of itself, and typically moves a centre by 0.1 eV, or by 0.3 for an early metal's d and 0.7 for a metal's p."}, "notes": ["Our DFT code projects the states on free atoms' orbitals, made orthogonal by Löwdin's method, and our own script averages over energy, so counts and shares are approximate.", "A shell's centre is the mean energy of the middle 80% of its filled states, over all its element's atoms, and its marks are the means around their 10% and 90% points. Its count includes its share of the bonds, so a formally empty shell has one too.", "Energies are from the valence-band top, and states are counted down to −12 eV, or −17 for Ba 5p, Pa 6d, As 4s and As 4p. A shell may have gaps between its marks, so its centre is a mean and needn't be a level. Weight in a distant band can pull a mark far out, and the centre too.", "In reality the 5f states of Pa are much changed by spin–orbit coupling and by correlation, which are left out, so their figures are only a rough guide.", "The shares of the highest filled and the lowest empty state are means over any states that are degenerate with them. Those within 0.3 eV can differ, since a flatter band nearby can outweigh that state.", "The rest of the states lies in shells that aren't named, such as most elements' outer s, or in no orbital, as between the atoms. Most metals' empty p shells aren't projected on, so their neighbours' counts and shares take in part of that weight.", "The empty d shell of Ba is projected on for the shares, and not for the counts.", "The d shells of Ba and Pa are wide enough to take in part of the neighbours' states, so their weight in the filled states can be too high.", "These states are calculated without spin–orbit coupling, which would split Ba 5p.", "The remaining notes are on the crystal's structure and ground state.", "Few compounds of Pa have been made, so a missing competing phase is likelier than usual."], "caution": "The crystal's structure or ground state is in some doubt; see the notes after the results.", "values": {"filled_shells": {"Ba 5p": {"electrons_per_atom": 6.0, "centre_eV": -13.03, "lower_mark_eV": -13.3, "upper_mark_eV": -12.1}, "Pa 6d": {"electrons_per_atom": 2.9, "centre_eV": null, "lower_mark_eV": null, "upper_mark_eV": -1.1}, "Pa 5f": {"electrons_per_atom": 1.6, "centre_eV": -0.87, "lower_mark_eV": -2.9, "upper_mark_eV": -0.3}, "As 4s": {"electrons_per_atom": 1.5, "centre_eV": -9.74, "lower_mark_eV": -10.7, "upper_mark_eV": -7.0}, "As 4p": {"electrons_per_atom": 3.8, "centre_eV": -1.75, "lower_mark_eV": -3.6, "upper_mark_eV": -0.5}}, "shares_within_0.3_eV_of_the_valence_band_top_percent": {"As 4p": 67, "Pa 5f": 20, "Ba 5d": 6, "Pa 6d": 2, "the rest": 5}, "shares_within_0.3_eV_of_the_conduction_band_bottom_percent": {"Pa 5f": 67, "Pa 6d": 13, "Ba 5d": 11, "As 4p": 3, "the rest": 5}, "shares_of_the_highest_filled_state_percent": {"As 4p": 65, "Pa 5f": 24, "Ba 5d": 4, "Pa 6d": 2, "the rest": 4}, "shares_of_the_lowest_empty_state_percent": {"Ba 5d": 38, "Pa 6d": 35, "Pa 5f": 10, "As 4p": 6, "the rest": 10}}, "structure": {"cell": {"a": 8.89, "b": 4.121, "c": 9.084, "beta": 105.13}, "sites": [["Ba", "2e", 0.1925, 0.25, 0.2442], ["Pa", "2e", 0.6762, 0.25, 0.1618], ["Be", "2e", 0.0813, 0.25, 0.6026], ["As", "2e", 0.1154, 0.25, 0.8614], ["As", "2e", 0.5434, 0.25, 0.8381], ["As", "2e", 0.8188, 0.25, 0.474]], "relaxed_in": "r²SCAN+rVV10", "starting_structure": "a calculated one from the Alexandria database"}, "ground_state": {"method": "r²SCAN+rVV10", "program": "our DFT code", "energy_above_hull_meV_per_atom": 34, "magnetic_order": "none"}, "notes_on_the_results": {"notes": ["Part of Pa 6d lies far down, among the s bands, which pull its lower mark down to −9.9 eV, and can pull its centre too, which comes out at −3.20 eV, so neither is given as a value.", "The highest energy at which Ba 5p holds most of the states is −12.73 eV, and the next band begins 1.40 eV above that.", "The remaining notes are on the crystal's structure and ground state.", "At its size, the gap in r²SCAN+rVV10 is typically 20 to 40% too narrow, by our tests, and can be under half the real one."]}, "run_times": {"this_property": ["Our DFT code, r²SCAN+rVV10 single point with density of states, 2 runs (12 atoms, 112 k-points, 686-point k-mesh for the density of states): 68 to 77 s each on 16 vCPUs (Intel Xeon).", "Of these, the runs added for the analysis of the shells (methods run: r²SCAN+rVV10) used 18 vCPU-minutes.", "Of these, the runs added for the analysis of the band edges (methods run: r²SCAN+rVV10) used 21 vCPU-minutes.", "A calculation may also rest on runs that weren't added for it."]}}